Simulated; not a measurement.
{"formula": "GaAl3N4", "space_group": "P-43m", "property": "point defect", "of": {"defect": "Al on Ga's site"}, "method": {"name": "r²SCAN supercell at one k-point, searched from several starting structures in PBEsol, corrected for its size, and set against HSE06's band edges", "program": "VASP 6.6.1, with our DFT code for the band edges and the permittivity, and pydefect 0.10.1 for the correction", "known_error": "This sort of defect wasn't checked systematically, but donors' levels deeper than 0.1 eV were 0.4 eV from measured ones on average, and anion vacancies' 0.6 eV; formation energies were 0.5 eV off for Schottky and Frenkel pairs, nearly all in halides, and a like calculation of neutral oxygen vacancies was 0.8 eV off."}, "notes": ["Aligned by the mean electrostatic potential, HSE06's valence-band top lies 0.65 eV below r²SCAN's, and its conduction-band bottom 0.01 eV below r²SCAN's, whose gap is 4.00 eV with the supercell's settings. Unless it is said below, a deep level stays put while those edges move, so its depth changes by that edge's shift.", "An electron that might trap itself beside it wasn't sought. Only the nearest neighbours are listed, so longer bonds may be left out. HSE06 often makes so wide a gap too narrow, by a few tenths of an eV or, in the widest, by over 2 eV, so levels may lie further from one edge or both than is given, and one just inside the true gap may be missed. The edges' error also passes into the formation energies of charged states, and of those with a shallow or localised carrier.", "The remaining notes are on the crystal's structure and ground state.", "The gap in r²SCAN is typically 20 to 30% too narrow, by our tests."], "caution": "Some of these results are doubtful; see the notes after them.", "values": {"host_band_gap_eV": 4.63, "stable_charges": [0], "transition_levels": [], "formation_energy_with_fermi_level_at_valence_band_top_eV": {"0": -0.02}, "formation_energy_with_fermi_level_in_mid_gap_eV": -0.02, "growth_for_these_energies": {"favours_the_defect": "most", "chemical_potentials_from_elements_at_0_K_eV": {"Al": -1.96, "Ga": 0.0}, "in_equilibrium_with": ["the phases into which the crystal would decompose, in its place", "solid AlN from the Materials Project"]}}, "structure": {"cell": {"a": 4.401}, "sites": [["Ga", "1a", 0, 0, 0], ["Al", "3c", 0, 0.5, 0.5], ["N", "4e", 0.2555, 0.2555, 0.2555]], "relaxed_in": "r²SCAN", "starting_structure": "a calculated one from the Open Quantum Materials Database"}, "ground_state": {"method": "r²SCAN", "program": "our DFT code", "energy_above_hull_meV_per_atom": 20, "magnetic_order": "none"}, "notes_on_the_results": {"notes": ["Charges from +2 to −2 were calculated, in a supercell of 72 atoms whose images lie 9.8 Å apart. There, at one mean-value k-point, away from Γ, VASP relaxed 13 defect structures with PBEsol, and then, with r²SCAN, the best at each charge that the defect held. A relaxation stops, often at its first step in the second functional, once it is predicted to gain under 4 meV more in the first or 8 meV in the second, and that gain is counted. One that runs out of steps may have up to 50 meV left. The size correction (after Kumagai and Oba) uses a static permittivity of 8.4.", "The defect is neutral at every Fermi level, with no level in the gap.", "At a charge of 0, it has 4 N at 1.88 Å, where Ga had 4 N at 1.95 Å.", "These energies put the crystal 20 meV per atom above its competing phases of other formulas, which is within the functional's error, so it is taken as level with them, which narrows the chemical potentials' range or fixes them.", "With the Fermi level at the valence-band top, the formation energy is 1.96 eV at a charge of +2. By these runs that charge is never stable, and in a larger cell the defect may not keep it.", "N₂ is taken as no richer than at 1000 K and 1 bar, and all else is at 0 K. When neutral it costs about nothing, so it mixes freely with the host.", "The remaining notes are on the crystal's structure and ground state.", "Another structure of this formula, one from Alexandria in space group Pmn2_1, lies 18 meV per atom below the crystal."]}, "run_times": {"this_property": ["Our DFT code, r²SCAN single point (8 atoms, 5×5×5 k-mesh): 5 s on 4 vCPUs (AMD EPYC).", "Our DFT code, HSE06 single point with band energies (8 atoms, 54 k-points, bands at 1 k-point): 8 s on 16 vCPUs (AMD EPYC).", "Our DFT code, r²SCAN single point with band energies (8 atoms, 256 k-points, bands at 4 k-points): 6 s on 4 vCPUs (AMD EPYC).", "Our DFT code, r²SCAN DFPT Γ-point phonons, permittivity and Born charges with their ground state (8 atoms, 5×5×5 k-mesh, further k-points of its own for the field's response): 20 s on 4 vCPUs (AMD EPYC).", "pydefect, finite-size charge corrections, 14 runs: 2 to 4 s each on 4 vCPUs (Intel Xeon), summing to 43 s.", "Its runs, timed or not, include those on the perfect crystal, and any on an element, but not those behind its hull of competing phases."]}}